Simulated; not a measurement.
{"formula": "C13H17N3OS", "space_group": "P-1", "property": "orbital make-up of the electronic states", "method": {"name": "r²SCAN+rVV10, with Löwdin's projections of the states", "program": "our DFT code", "known_error": "In our tests on 61 crystals, our DFT code and VASP agreed within 0.05 eV on a centre and 1 point on a share nine times in ten, but another choice of orbitals often changes a share by 10 to 60% of itself, and typically moves a centre by 0.1 eV, or by 0.3 for an early metal's d and 0.7 for a metal's p."}, "notes": ["Our DFT code projects the states on free atoms' orbitals, made orthogonal by Löwdin's method, and our own script averages over energy, so counts and shares are approximate.", "A shell's centre is the mean energy of the middle 80% of its filled states, over all its element's atoms, and its marks are the means around their 10% and 90% points. Its count includes its share of the bonds, so a formally empty shell has one too.", "What a shell has below the lowest energy that is counted, as in the 2s bands of N, O and F, is left out, so its count can be short.", "Energies are from the valence-band top, and states are counted down to −12 eV. A shell may have gaps between its marks, so its centre is a mean and needn't be a level. Weight in a distant band can pull a mark far out, and the centre too.", "The shares of the highest filled and the lowest empty state are means over any states that are degenerate with them. Those within 0.3 eV can differ, since a flatter band nearby can outweigh that state.", "The rest of the states lies in shells that aren't named, such as most elements' outer s, or in no orbital, as between the atoms.", "The remaining notes are on the crystal's structure and ground state.", "In a crystal of molecules, the gap in r²SCAN+rVV10 was typically 35 to 45% narrower than by G₀W₀ in our tests."], "values": {"filled_shells": {"C 2p": {"electrons_per_atom": 2.7, "centre_eV": -5.44, "lower_mark_eV": -9.0, "upper_mark_eV": -1.8}, "H 1s": {"electrons_per_atom": 0.7, "centre_eV": -5.64, "lower_mark_eV": -9.1, "upper_mark_eV": -2.6}, "O 2p": {"electrons_per_atom": 4.2, "centre_eV": -4.03, "lower_mark_eV": -7.6, "upper_mark_eV": -1.4}, "N 2p": {"electrons_per_atom": 3.3, "centre_eV": -4.37, "lower_mark_eV": -9.2, "upper_mark_eV": -0.6}, "S 3p": {"electrons_per_atom": 3.8, "centre_eV": -3.19, "lower_mark_eV": -6.6, "upper_mark_eV": -0.2}}, "shares_within_0.3_eV_of_the_valence_band_top_percent": {"C 2p": 47, "S 3p": 33, "N 2p": 14, "H 1s": 3, "the rest": 1}, "shares_within_0.3_eV_of_the_conduction_band_bottom_percent": {"C 2p": 82, "N 2p": 5, "S 3p": 4, "H 1s": 2, "the rest": 7}, "shares_of_the_highest_filled_state_percent": {"C 2p": 46, "S 3p": 35, "N 2p": 14, "H 1s": 4, "the rest": 1}, "shares_of_the_lowest_empty_state_percent": {"C 2p": 83, "N 2p": 4, "S 3p": 3, "H 1s": 2, "the rest": 8}}, "structure": {"cell": {"a": 6.242, "b": 9.465, "c": 11.18, "alpha": 77.31, "beta": 85.37, "gamma": 76.37}, "sites": [["C", "2i", 0.018, 0.2526, 0.4197], ["C", "2i", 0.0324, 0.1638, 0.5501], ["C", "2i", 0.1084, 0.9352, 0.8513], ["C", "2i", 0.2096, 0.3777, 0.2541], ["C", "2i", 0.2315, 0.3488, 0.9319], ["C", "2i", 0.2994, 0.3677, 0.4616], ["C", "2i", 0.307, 0.2757, 0.5909], ["C", "2i", 0.3258, 0.47, 0.8837], ["C", "2i", 0.3303, 0.6928, 0.1737], ["C", "2i", 0.3583, 0.2084, 0.9261], ["C", "2i", 0.3943, 0.6856, 0.8207], ["C", "2i", 0.428, 0.812, 0.1265], ["C", "2i", 0.4574, 0.5529, 0.1669], ["H", "2i", -0.0182, 0.8939, 0.8168], ["H", "2i", 0.0265, 0.812, 0.6406], ["H", "2i", 0.0663, 0.3634, 0.9733], ["H", "2i", 0.0891, 0.4844, 0.2493], ["H", "2i", 0.1146, 0.6455, 0.5853], ["H", "2i", 0.0726, 0.0561, 0.8276], ["H", "2i", 0.1286, 0.857, 0.4153], ["H", "2i", 0.1193, 0.8944, 0.9501], ["H", "2i", 0.1516, 0.3164, 0.1959], ["H", "2i", 0.1515, 0.057, 0.5537], ["H", "2i", 0.1657, 0.7086, 0.2154], ["H", "2i", 0.1867, 0.4774, 0.4587], ["H", "2i", 0.2912, 0.1116, 0.9631], ["H", "2i", 0.3472, 0.3356, 0.6558], ["H", "2i", 0.3387, 0.9236, 0.1319], ["H", "2i", 0.4322, 0.1713, 0.5954], ["H", "2i", 0.4642, 0.386, 0.4326], ["O", "2i", 0.0982, 0.2425, 0.6303], ["N", "2i", 0.2296, 0.2894, 0.3779], ["N", "2i", 0.2372, 0.6203, 0.8742], ["N", "2i", 0.4163, 0.4124, 0.2054], ["S", "2i", 0.3713, 0.8763, 0.7768]], "relaxed_in": "r²SCAN+rVV10", "starting_structure": "a measured one from the Crystallography Open Database"}, "ground_state": {"method": "r²SCAN+rVV10", "program": "our DFT code", "energy_above_hull_meV_per_atom": 192, "magnetic_order": "none"}, "notes_on_the_results": {"notes": ["The remaining notes are on the crystal's structure and ground state.", "Its volume ends 7% smaller than in the measured structure from which it began. The calculation leaves out thermal and zero-point expansion."]}, "run_times": {"this_property": ["Our DFT code, r²SCAN+rVV10 single point with density of states (70 atoms, 36 k-points, 315-point k-mesh for the density of states): 2.8 min on 16 vCPUs (AMD EPYC)."]}}